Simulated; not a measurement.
{"formula": "CsSnSeS2", "space_group": "P-1", "property": "Mössbauer parameters", "of": {"nucleus": "119Sn"}, "method": {"name": "r²SCAN+rVV10", "program": "dft", "known_error": "In our tests its isomer shifts missed 27 measured ones by 0.12 mm/s on average, and its splittings were typically a quarter off, and too large for tin(II)."}, "notes": ["The parameters are for atoms at rest. Velocities are for the γ ray of 23.87 keV. The splitting has the sign of eQVzz, for the excited level's tabulated quadrupole moment Q of −132 mb (Stone, IAEA, INDC(NDS)-0833, 2021).", "The isomer shift is against CaSnO₃ or SnO₂, from the density at the nucleus by a straight line that is fitted to the measured shifts of 27 sites. How well it ranks similar crystals hasn't been tested.", "Spin–orbit coupling is left out, which can move the gradients at and beside Sn. In our tests it moved some heavy elements' by next to nothing, and Bi's in Bi₂Se₃ by over half.", "The remaining notes are on the crystal's structure and ground state.", "The gap in r²SCAN+rVV10 is typically 20 to 30% too narrow, by our tests."], "structure": {"cell": {"a": 6.856, "b": 7.946, "c": 6.918, "alpha": 93.35, "beta": 109.93, "gamma": 115.31}, "sites": [["Cs", "2i", 0.233, 0.3725, 0.1738], ["Sn", "2i", 0.2276, 0.9325, 0.5187], ["Se", "2i", 0.19, 0.6153, 0.6283], ["S", "2i", 0.222, 0.2057, 0.6869], ["S", "2i", 0.3344, 0.9481, 0.2191]], "relaxed_in": "r²SCAN+rVV10", "starting_structure": "a calculated one, made by putting other elements into a structure from the Materials Project or the Crystallography Open Database and relaxing it with the learned potential PET-OMat"}, "values": {"sites": {"Sn": {"isomer_shift_mm_per_s": 1.27, "quadrupole_splitting_mm_per_s": 0.59, "Vzz_1e21_V_per_m2": -6.89, "asymmetry": 0.5, "Vzz_axis": "at 39° to its shortest bond (to S)"}}}, "ground_state": {"method": "r²SCAN+rVV10", "program": "dft", "energy_above_hull_meV_per_atom": 0, "magnetic_order": "none"}, "notes_on_the_results": {"notes": ["By Löwdin's projections, Sn's valence shell holds 1.17 s and 1.99 p electrons, of which the p orbital along the axis of Vzz holds 0.67 electrons, and the two across it 0.66 each on average. These counts move charge from anions to cations, so they compare only between sites with like neighbours, and to about 0.03 electron. In our tests an imbalance of under 0.2 electron followed the gradient poorly. In a few test crystals an s electron was worth about +3.6 mm/s of shift, and a p electron −0.4."]}, "run_times": {"this_property": ["r²SCAN+rVV10 single point with electric field gradients (10 atoms, 144 k-points): 16 s on 16 vCPUs (AMD EPYC).", "r²SCAN+rVV10 single point (10 atoms, 144 k-points): 20 s on 16 vCPUs (Intel Xeon).", "Together these used 9.6 vCPU-minutes."]}}